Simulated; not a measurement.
{"formula": "NiSnGe", "space_group": "Pnma", "property": "electric field gradients and quadrupole couplings", "method": {"name": "r²SCAN", "program": "dft", "known_error": "In our tests on 74 crystals, 83 quadrupole couplings of various elements lay typically 10% from the measured ones, and within 25% four times in five, though small ones can be far off."}, "notes": ["The gradients are for atoms at rest. Vzz is the tensor's principal value of largest size. A coupling is the size of eQVzz/h, for the isotope's tabulated quadrupole moment Q (Stone, IAEA, INDC(NDS)-0833, 2021).", "Spin–orbit coupling is left out, which can move the gradients at and beside Sn. In our tests it moved some heavy elements' by next to nothing, and Bi's in Bi₂Se₃ by over half.", "The remaining notes are on the crystal's structure and ground state.", "r²SCAN puts grey tin, the reference for Sn, about 0.1 eV per atom too far below white tin, the metal (against the real difference in Mehl et al., arXiv:2010.07168). So a metal's formation energy can be about 0.1 eV too high for each Sn atom, as our fit to measured intermetallics also finds, with a wide scatter. That changes its energy above the hull only where elemental Sn is a competing phase."], "caution": "Some of these results are doubtful; see the notes after them.", "structure": {"cell": {"a": 8.521, "b": 4.191, "c": 5.962}, "sites": [["Ni", "4c", 0.1164, 0.25, 0.2316], ["Sn", "4c", 0.3683, 0.25, 0.9943], ["Ge", "4c", 0.3781, 0.25, 0.4945]], "relaxed_in": "r²SCAN", "starting_structure": "a calculated one from the Alexandria database"}, "values": {"sites": {"Ni": {"Vzz_1e21_V_per_m2": null}, "Sn": {"Vzz_1e21_V_per_m2": 3.42, "asymmetry": 0.31}, "Ge": {"Vzz_1e21_V_per_m2": 4.21, "asymmetry": 0.76, "Vzz_axis": "towards a neighbouring Ni", "isotope": "73Ge", "quadrupole_coupling_size_MHz": 19.9, "highest_NQR_line_MHz": 3.16}}}, "ground_state": {"method": "r²SCAN", "program": "dft", "energy_above_hull_meV_per_atom": 88, "magnetic_order": "none"}, "notes_on_the_results": {"notes": ["In 10²¹ V/m², Vzz comes out as +0.36 (asymmetry 0.50) at Ni. That isn't given as a value, since it changes much with the k-points.", "By Löwdin's projections, Ge's p orbital along the axis of Vzz holds 0.89 electrons, and the two across it 0.93 each on average. These counts move charge from anions to cations, so they compare only between sites with like neighbours, and to about 0.03 electron. In our tests an imbalance of under 0.2 electron followed the gradient poorly.", "At Sn, a coarser mesh of k-points may change the gradient by up to a quarter, or by 0.04 × 10²¹ V/m² where it is small."]}, "run_times": {"this_property": ["r²SCAN single point with electric field gradients, 2 runs (12 atoms): 15 s (880 k-points) and 15 s (420 k-points) on 16 vCPUs (Intel Xeon).", "r²SCAN single point (12 atoms, 420 k-points): 11 s on 16 vCPUs (Intel Xeon).", "Together these used 11 vCPU-minutes."]}}